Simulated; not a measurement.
{"reaction": "[Pb(H₂O)₆]²⁺ + NO₃⁻ ⇌ [Pb(NO₃)(H₂O)₄]⁺ + 2 H₂O", "what": "Binding of NO₃⁻, to give Pb(II) with 1 × nitrate, at a net charge of +1", "ligand": {"name": "nitrate", "as_a_neutral_molecule": "HNO₃", "SMILES_without_its_movable_protons,_and_with_its_donors_numbered": "[O-:1][N+]([O-:2])=[O:3]"}, "about": "An equilibrium in water at 25 °C and infinite dilution, of the sort that decides what wet etches, cleans and polishes dissolve and keep in solution. A complex here has one central atom, and is given in its lowest form found, with whatever number of bound waters that has. Ions and ligands are crossed to fill series, so many of these species would really precipitate, polymerise or react further, or form too slowly to be seen, and none of that is considered.", "series": ["Binding of NO₃⁻, to give M(II) with 1 × nitrate, at a net charge of +1", "Binding of L, with a charge of −1, to give Pb(II) with 1 × L, at a net charge of +1", "Binding of NO₃⁻, to give Pb(II) with n × nitrate, at a net charge of +2 − n"], "method": {"solvent": "There are two models of the water, both inside a continuum. The fuller one gives each solute 12 explicit outer waters, beyond any that are bound to its centre. The other has no outer waters. The continuum has no hydrogen bonds, and hydrates small or highly charged ions too weakly, so without outer waters a reaction that neutralises charge is often too favourable by many powers of ten.", "structures": "The learned potential OrbMol-v2, with a cheap continuum and corrections from DFT, searched the number of bound waters, the donors, the protons' places, the shape and the conformation. The lowest forms were then relaxed in B3LYP-D4 by PySCF, in C-PCM water with SMD's radii, with def2-SVP on H to F, def2-TZVP on heavier atoms (less the main groups' f functions), and diffuse functions on N, chalcogens and halogens. They were ranked by their free energy in ωB97M-V, the main method, less 8 kJ/mol for each bound water, which is our estimate of its gain from outer waters. The lowest was given outer waters, as were any close second and any likely form with one or two more bound waters, which may last only among outer ones. The lowest of those was then taken, by that method and the potential's vibrations, or by DFT's own where those were in doubt. It's used in every method. The model with no outer waters uses the form from which that cluster was begun, which needn't be its own lowest. Except under its clusters, a species is described below as it is with no outer waters.", "outer_waters": "The learned potential searched about 250 arrangements of the outer waters on that form, and B3LYP-D4 relaxed the whole of the likeliest cluster in which the solute keeps its protons and ligands. Its vibrations are from one-sided differences of DFT's forces, less the potential's estimate of their anharmonic error. A solute X has the chemical potential of X(H₂O)₁₂, less that of (H₂O)₁₂ at a twelfth of the liquid's concentration. One minimum so stands for the liquid's many arrangements. Bound waters may come off as it relaxes, which leaves more than 12 outer ones, and those further ones are subtracted at water's own chemical potential. The solute's conformation isn't searched again among the waters, so it may keep an inner hydrogen bond that they would really open. A free ligand, or an ion with only water's ligands, usually has the mean of two or three independent searches. Any CCSD(T) value with outer waters is ωB97M-V's, plus what CCSD(T) changes in the reaction without them, in which each proton is for this counted as H₃O⁺ less H₂O. There is none if a species has another form among the waters.", "free_energies": "All methods share the terms for nuclear motion: a rigid rotor with B3LYP-D4's unscaled harmonic vibrations, from differences of its forces, with Grimme's free-rotor entropy for modes under about 100 cm⁻¹. Small imaginary wavenumbers, which waters' nearly free turns often give, count as real. The terms include the spin's multiplicity and the symmetry number, which for a complex and its clusters is that of its donors on the nearest ideal polyhedron, halved if it's chiral and its ligand isn't. A linear complex has the whole molecule's, if that is larger. Other forms, conformers and orbital degeneracy aren't counted. Solutes are at 1 mol/L, and water is the pure liquid.", "energies": "Final energies are single points by PySCF, in the def2-TZVPD basis with density fitting, in SMD's continuum of water at 25 °C, with SMD18's radii for Br and I and at least 2 Å for each metal. Elements past Kr have def2's scalar-relativistic core potentials, and there is no other relativity, no spin–orbit coupling and no counterpoise correction. The second continuum is C-PCM, with 1.2 times the van der Waals radii (1.32 Å for H, and at least 2.4 Å for metals) and no surface tensions. The values in a vacuum are on the same structures. There most ions with two or more negative charges don't bind their last electrons, which only the basis holds in. CCSD(T) is a composite estimate of its basis limit in a vacuum, with ωB97M-V's solvation energy added: Hartree–Fock in quadruple zeta, MP2's correlation extrapolated from triple and quadruple zeta (both by PySCF), and Psi4's DLPNO-CCSD(T) less its local MP2 in triple zeta, with its normal cut-offs, but for a tight one on pairs and looser ones on triples. The bases are jun-cc-pV(n+d)Z for H, B to F and Al to Cl, cc-pwCVnZ for the d block, and aug-cc-pwCVnZ less its highest diffuse shell for the heavier p block, with core potentials from Cu on. The d block's outer cores and the heavier p block's d shells are correlated, and other cores are frozen. On 14 small reactions of ours, the local approximation was 0.014 eV (0.6% of their mean size) from canonical CCSD(T) on average, and at most 0.04 eV (3%), and bound every complex a little too weakly.", "water": "With outer waters, a water molecule's chemical potential is the step from (H₂O)₁₂ to (H₂O)₁₃, by the means of about 16 searches of each. Without them, it's that of one molecule in the continuum, at 55.34 mol/L.", "properties": "Charges, spins and Wiberg's bond orders are of ωB97M-V's orbitals in SMD, in intrinsic atomic orbitals that are built on the free atoms' Hartree–Fock orbitals. The frontier levels are that calculation's too, where the lowest empty one is often a diffuse state, and the dipole is about the centre of mass.", "tests": "Of 464 species that were searched again with twice the starts, 13 came out over 14 kJ/mol lower with outer waters, which is 2.5 powers of ten in a constant, and 13 as much higher. The largest fall was 25 kJ/mol. Of 925 searches of outer waters on ions that had several, 1 ended over 25 kJ/mol above their middle one, or the lower of two. Such a stray is left out, but wouldn't be noticed in a complex with a ligand, which nearly always has only one. In 189 reactions with no outer waters, ωB97M-V/def2-QZVPPD was 2.9 kJ/mol from the main method on average (4.2% of their free energies' mean size). In 189 reactions with no outer waters, ωB97M-V by Psi4 was 0.9 kJ/mol from the main method on average (1.3% of their free energies' mean size).", "runs": "The runs below include those on rival forms, whose warnings needn't apply to the forms that are used."}, "results": [{"model": "with 12 outer waters", "equation": "[Pb(H₂O)₆]²⁺ + NO₃⁻ ⇌ [Pb(NO₃)(H₂O)₄]⁺ + 2 H₂O", "known_error": "Against 553 binding constants that were measured, or follow from measured constants, ωB97M-V's values with 12 outer waters were 2.5 powers of ten off on average (50% of their mean size), with a mean error of +1.8. The other methods' average misses were: PBE0-D3(BJ) 3.3, r²SCAN-D4 2.9, CCSD(T) 2.5 (on 131). Between like-charged cases that differ only in the ion or the ligand, the 2741 changes were off by 67% of their measured mean size, and 92% of the 1754 of a power of ten or more had the right sign. Within one oxidation state, the 2708 changes were off by 67% of their measured mean size, and 92% of the 1736 of a power of ten or more had the right sign. The check of ωB97M-V, whose marks were 2 powers of ten, 50% and 85%, was missed. For the 270 with a ligand that we class, like this one, as binding by one donor, the mean error was +0.3, with a standard deviation of 1.9. For the 137 with this case's charges, the mean error was +1.3, with a standard deviation of 2.0. For the 24 with this ion, the mean error was +0.6, with a standard deviation of 2.6. For the 27 with this ligand, the mean error was +0.6, with a standard deviation of 1.5.", "scatter": "Independent searches of one solute's outer waters scatter by about 6 kJ/mol, which here is a standard deviation of about 1.4 in the value.", "log₁₀ K of binding": {"ωB97M-V": 0.7, "PBE0-D3(BJ)": -0.3, "r²SCAN-D4": 0.7}, "agreement": "The 3 methods differ in sign, and span 1.0. They share the structures and the model of the water, whose errors aren't in that spread."}, {"model": "with no outer waters", "equation": "[Pb(H₂O)₆]²⁺ + NO₃⁻ ⇌ [Pb(NO₃)(H₂O)₄]⁺ + 2 H₂O", "known_error": "Against 553 binding constants that were measured, or follow from measured constants, ωB97M-V's values with no outer waters were 9.3 powers of ten off on average (185% of their mean size), with a mean error of +9.3. The other methods' average misses were: PBE0-D3(BJ) 10.0, r²SCAN-D4 10.1, LC-ωPBE-D3(BJ) 10.4, CCSD(T) 9.1 (on 188). Between like-charged cases that differ only in the ion or the ligand, the 2741 changes were off by 121% of their measured mean size, and 93% of the 1754 of a power of ten or more had the right sign. Within one oxidation state, the 2708 changes were off by 120% of their measured mean size, and 93% of the 1736 of a power of ten or more had the right sign. The check of ωB97M-V, whose marks were 2 powers of ten, 50% and 85%, was missed. For the 270 with a ligand that we class, like this one, as binding by one donor, the mean error was +6.9, with a standard deviation of 5.1. For the 137 with this case's charges, the mean error was +7.7, with a standard deviation of 4.2. For the 24 with this ion, the mean error was +7.2, with a standard deviation of 5.2. For the 27 with this ligand, the mean error was +2.0, with a standard deviation of 1.7.", "log₁₀ K of binding": {"ωB97M-V": 1.1, "PBE0-D3(BJ)": 1.3, "r²SCAN-D4": 1.3, "LC-ωPBE-D3(BJ)": 0.9, "CCSD(T)": 2.0}, "agreement": "The 5 methods agree in sign, and span 1.1, or 100% of ωB97M-V's value. They share the structures and the model of the water, whose errors aren't in that spread.", "in_another_continuum": {"ωB97M-V in C-PCM": 1.1}}], "free_energy's_parts_kJ_per_mol": {"ωB97M-V energy in a vacuum": -746.7, "ωB97M-V SMD solvation": 739.5, "B3LYP-D4 nuclear motion, with spin and symmetry": 1.1, "total with no outer waters": -6.1, "ωB97M-V change to the model with outer waters": 2.2, "total with 12 outer waters": -3.8}, "species": [{"species": "[Pb(H₂O)₆]²⁺", "spin": "singlet", "coordination_number": 6, "shape": "distorted pentagonal pyramidal", "bonds_to_the_centre": [{"donor": "H₂O", "B3LYP-D4_lengths_Å": [2.496, 2.624, 2.641, 2.651, 2.682, 2.748], "ωB97M-V_bond_orders": [0.26, 0.2, 0.2, 0.19, 0.18, 0.15]}], "ωB97M-V_charges_e": {"Pb": 1.35, "H₂O, on average": 0.11}, "most_positive_proton": {"on": "O", "ωB97M-V_charge_e": 0.43, "B3LYP-D4_bond_length_Å": 0.972}, "ωB97M-V_levels_eV": {"highest filled": -10.929, "lowest empty": 0.47}, "ωB97M-V_dipole_D": 7.43, "ωB97M-V_SMD_solvation_energy_kJ_per_mol": -942.1, "CCSD_T1_diagnostic": 0.0107, "B3LYP-D4_zero_point_energy_kJ_per_mol": 370.8, "symmetry_number": 5, "searched": {"relaxations by the learned potential": 264, "constitutions ranked by DFT": 13, "forms that DFT began to relax": 8}, "other_forms": [{"form": "[Pb(H₂O)₅]²⁺", "spin": "singlet", "shape": "square pyramidal", "donors": {"H₂O": 5}, "free_energy_above_it_with_no_outer_waters_kJ_per_mol": {"ωB97M-V": -4.6, "PBE0-D3(BJ)": -6.3, "r²SCAN-D4": -2.1, "LC-ωPBE-D3(BJ)": -7.9}}, {"form": "[Pb(H₂O)₄]²⁺", "spin": "singlet", "shape": "seesaw", "donors": {"H₂O": 4}, "free_energy_above_it_with_no_outer_waters_kJ_per_mol": {"ωB97M-V": -4.3, "PBE0-D3(BJ)": -5.6, "r²SCAN-D4": 0.9, "LC-ωPBE-D3(BJ)": -10.1}}, {"form": "[Pb(H₂O)₃]²⁺", "spin": "singlet", "shape": "trigonal pyramidal", "donors": {"H₂O": 3}, "free_energy_above_it_with_no_outer_waters_kJ_per_mol": {"ωB97M-V": -1.7, "PBE0-D3(BJ)": -2.8, "r²SCAN-D4": 7.3, "LC-ωPBE-D3(BJ)": -9.8}}], "forms_compared_with_outer_waters": {"about": "Each is from its own search, and as DFT left it. Their free energies are by ωB97M-V and the learned potential's vibrations, and are unsure by about 10 kJ/mol. ", "forms": [{"form": "[Pb(H₂O)₆]²⁺", "spin": "singlet", "shape": "pentagonal pyramidal", "donors": {"H₂O": 6}, "free_energy_kJ_per_mol": 0}, {"form": "[Pb(H₂O)₅]²⁺", "spin": "singlet", "shape": "square pyramidal", "donors": {"H₂O": 5}, "free_energy_kJ_per_mol": 2}, {"form": "[Pb(H₂O)₇]²⁺", "spin": "singlet", "shape": "pentagonal bipyramidal", "donors": {"H₂O": 7}, "free_energy_kJ_per_mol": 9}]}, "its_clusters_with_outer_waters": [{"hydrogen_bonds_given_to_the_outer_waters": 11, "hydrogen_bonds_taken_from_them": 6, "ωB97M-V_charge_on_them_e": 0.38, "B3LYP-D4_bonds_to_the_centre_Å": {"H₂O": [2.484, 2.65, 2.679, 2.708, 2.711, 2.745]}, "ωB97M-V_chemical_potential_less_that_with_no_outer_waters_kJ_per_mol": 3.3}, {"its_form_in_this_cluster": {"form": "[Pb(H₂O)₅]²⁺", "spin": "singlet", "shape": "square pyramidal", "donors": {"H₂O": 5}}, "hydrogen_bonds_given_to_the_outer_waters": 10, "hydrogen_bonds_taken_from_them": 4, "ωB97M-V_charge_on_them_e": 0.47, "B3LYP-D4_bonds_to_the_centre_Å": {"H₂O": [2.477, 2.546, 2.612, 2.627, 2.678]}, "ωB97M-V_chemical_potential_less_that_with_no_outer_waters_kJ_per_mol": 5.2}]}, {"species": "NO₃⁻", "spin": "singlet", "ωB97M-V_most_negative_donor's_charge_e": -0.6, "ωB97M-V_levels_eV": {"highest filled": -9.76, "lowest empty": 1.329}, "ωB97M-V_dipole_D": 0.0, "ωB97M-V_SMD_solvation_energy_kJ_per_mol": -255.6, "CCSD_T1_diagnostic": 0.0188, "B3LYP-D4_zero_point_energy_kJ_per_mol": 36.6, "symmetry_number": 6, "searched": {"relaxations by the learned potential": 132, "constitutions ranked by DFT": 1, "forms that DFT began to relax": 1}, "its_clusters_with_outer_waters": [{"hydrogen_bonds_given_to_the_outer_waters": 0, "hydrogen_bonds_taken_from_them": 5, "ωB97M-V_charge_on_them_e": -0.22, "ωB97M-V_chemical_potential_less_that_with_no_outer_waters_kJ_per_mol": 8.0}, {"hydrogen_bonds_given_to_the_outer_waters": 0, "hydrogen_bonds_taken_from_them": 5, "ωB97M-V_charge_on_them_e": -0.22, "ωB97M-V_chemical_potential_less_that_with_no_outer_waters_kJ_per_mol": 6.3}, {"hydrogen_bonds_given_to_the_outer_waters": 0, "hydrogen_bonds_taken_from_them": 6, "ωB97M-V_charge_on_them_e": -0.24, "ωB97M-V_chemical_potential_less_that_with_no_outer_waters_kJ_per_mol": 8.5}]}, {"species": "[Pb(NO₃)(H₂O)₄]⁺", "spin": "singlet", "coordination_number": 5, "shape": "irregular, and nearest to square pyramidal", "bonds_to_the_centre": [{"donor": "O of NO₃", "B3LYP-D4_lengths_Å": [2.593], "ωB97M-V_bond_orders": [0.22]}, {"donor": "H₂O", "B3LYP-D4_lengths_Å": [2.582, 2.589, 2.598, 2.607], "ωB97M-V_bond_orders": [0.22, 0.22, 0.21, 0.21]}], "ωB97M-V_charges_e": {"Pb": 1.39, "NO₃": -0.78, "H₂O, on average": 0.1}, "most_positive_proton": {"on": "O", "ωB97M-V_charge_e": 0.426, "B3LYP-D4_bond_length_Å": 0.972}, "ωB97M-V_levels_eV": {"highest filled": -10.443, "lowest empty": 0.472}, "ωB97M-V_dipole_D": 12.21, "ωB97M-V_SMD_solvation_energy_kJ_per_mol": -396.6, "CCSD_T1_diagnostic": 0.0151, "B3LYP-D4_zero_point_energy_kJ_per_mol": 293.1, "symmetry_number": 4, "searched": {"relaxations by the learned potential": 528, "constitutions ranked by DFT": 57, "forms that DFT began to relax": 14}, "other_forms": [{"form": "[Pb(NO₃)(H₂O)₄]⁺", "spin": "singlet", "shape": "pentagonal pyramidal", "donors": {"O of NO₃": 2, "H₂O": 4}, "free_energy_above_it_with_no_outer_waters_kJ_per_mol": {"ωB97M-V": -9.8, "PBE0-D3(BJ)": -7.7, "r²SCAN-D4": -8.1, "LC-ωPBE-D3(BJ)": -11.4}}, {"form": "[Pb(NO₃)(H₂O)₂]⁺", "spin": "singlet", "shape": "pyramidal, with the ion at the apex", "donors": {"O of NO₃": 2, "H₂O": 2}, "free_energy_above_it_with_no_outer_waters_kJ_per_mol": {"ωB97M-V": -13.2, "PBE0-D3(BJ)": -11.7, "r²SCAN-D4": -7.5, "LC-ωPBE-D3(BJ)": -19.6}}], "B3LYP-D4_harmonic_wavenumbers_cm⁻¹": "37 38 48 58 65 77 93 102 108 131 146 152 174 180 190 206 231 313 328 380 384 433 440 443 448 654 691 743 745 832 1107 1317 1443 1571 1572 1583 1599 3594 3609 3742 3744 3800 3801 3821 3822", "B3LYP-D4_atoms_Å": "Pb 0.000 0.000 0.000; O -3.178 0.435 1.745; N -2.426 -0.143 2.569; O -1.251 -0.462 2.224; O -2.818 -0.406 3.709; O -1.328 2.174 0.467; O 0.350 -2.447 0.798; O 1.469 0.652 2.053; O -2.353 -0.826 -0.671; H -0.050 -2.523 1.681; H 0.904 0.573 2.840; H -2.906 -0.384 0.005; H -2.156 1.808 0.840; H -2.633 -0.450 -1.522; H 1.292 -2.643 0.933; H 1.728 1.588 2.025; H -1.588 2.607 -0.361", "forms_compared_with_outer_waters": {"about": "Each is from its own search, and as DFT left it. Their free energies are by ωB97M-V and the learned potential's vibrations, and are unsure by about 10 kJ/mol. ", "forms": [{"form": "[Pb(NO₃)(H₂O)₄]⁺", "spin": "singlet", "shape": "square pyramidal", "donors": {"O of NO₃": 1, "H₂O": 4}, "free_energy_kJ_per_mol": 0}, {"form": "[Pb(NO₃)(H₂O)₄]⁺", "spin": "singlet", "shape": "octahedral", "donors": {"O of NO₃": 2, "H₂O": 4}, "free_energy_kJ_per_mol": 3}, {"form": "[Pb(NO₃)(H₂O)₅]⁺", "spin": "singlet", "shape": "capped trigonal prismatic", "donors": {"O of NO₃": 2, "H₂O": 5}, "free_energy_kJ_per_mol": 7}]}, "its_clusters_with_outer_waters": [{"hydrogen_bonds_given_to_the_outer_waters": 7, "hydrogen_bonds_taken_from_them": 5, "ωB97M-V_charge_on_them_e": 0.23, "B3LYP-D4_bonds_to_the_centre_Å": {"O of NO₃": [2.471], "H₂O": [2.52, 2.585, 2.586, 2.761]}, "ωB97M-V_chemical_potential_less_that_with_no_outer_waters_kJ_per_mol": -4.0}], "the_first_cluster's_B3LYP-D4_atoms_Å": "Pb 0.000 0.000 0.000; O -3.214 -0.184 0.700; N -2.711 -0.387 1.817; O -1.457 -0.508 1.930; O -3.412 -0.480 2.840; O -1.167 2.229 0.597; O 1.184 -2.057 1.026; O 1.402 0.961 1.860; O -1.392 -2.256 -0.772; H 0.732 -2.383 1.848; H 1.094 0.695 2.769; H -2.013 -2.140 -1.507; H -1.761 2.644 -0.076; H -0.657 -2.825 -1.112; H 2.078 -1.755 1.308; H 1.334 1.948 1.817; H -0.483 2.888 0.845; O 0.869 -3.720 -1.124; H 1.470 -3.460 -1.838; H 1.146 -3.183 -0.343; O 1.472 2.457 5.689; H 1.224 1.593 5.271; H 1.098 2.425 6.582; O -3.004 3.180 -1.196; H -3.139 4.139 -1.162; H -3.801 2.791 -0.757; O 2.474 -2.070 4.262; H 2.961 -1.742 3.477; H 1.775 -2.641 3.895; O 0.973 3.636 1.639; H 1.615 4.207 1.192; H 0.838 4.022 2.547; O -2.181 -3.696 1.466; H -2.322 -4.611 1.181; H -1.960 -3.200 0.643; O 0.594 4.527 4.153; H -0.346 4.669 4.343; H 0.868 3.778 4.745; O -0.120 -3.109 3.191; H -0.568 -2.477 3.794; H -0.849 -3.437 2.610; O 0.830 0.161 4.380; H -0.053 -0.237 4.562; H 1.456 -0.601 4.437; O -5.032 1.916 0.178; H -5.782 1.590 -0.343; H -4.536 1.113 0.437; O 3.471 -0.830 1.943; H 4.294 -0.694 1.450; H 2.947 0.000 1.862; O -1.508 -1.233 4.817; H -1.877 -1.420 5.693; H -2.261 -0.958 4.252"}], "run_times": ["a search by a learned potential (OrbMol-v2, with a cheap continuum), with single points by B3LYP-D4 in C-PCM water in PySCF, 4 runs (3 to 25 atoms): 18 to 290 s each on 8 vCPUs (AMD EPYC).", "relaxation of the likeliest forms by B3LYP-D4 in C-PCM water, in PySCF, 6 runs (13 to 23 atoms): 160 to 610 s each on 8 vCPUs (AMD EPYC).", "a search by a learned potential (OrbMol-v2, with a cheap continuum), with single points and forces by B3LYP-D4 in C-PCM water in PySCF, 3 runs (20 to 23 atoms): 365 to 563 s each on 8 vCPUs (AMD EPYC).", "relaxation of the likeliest forms by B3LYP-D4 in C-PCM water, in PySCF, 2 runs (3 to 4 atoms): 17 to 21 s each on 4 vCPUs (AMD EPYC).", "vibrations by B3LYP-D4 in C-PCM water, in PySCF, 6 runs (3 to 13 atoms): 5 to 364 s each on 4 vCPUs (AMD EPYC, Intel Xeon).", "def2-TZVPD single points in PySCF, in four functionals in SMD water, and in ωB97M-V also in C-PCM and a vacuum, 18 runs (3 to 23 atoms): 11 to 1,031 s each on 4 vCPUs (AMD EPYC, Intel Xeon).", "vibrations by B3LYP-D4 in C-PCM water, in PySCF, 4 runs (16 to 19 atoms): 172 to 456 s each on 16 vCPUs (AMD EPYC, Intel Xeon).", "a search for forms with more bound waters by a learned potential (OrbMol-v2, with a cheap continuum), with single points by B3LYP-D4 in C-PCM water in PySCF, 2 runs (20 to 22 atoms): 85 to 96 s each on 8 vCPUs (AMD EPYC).", "a search of outer waters by a learned potential (OrbMol-v2, with a cheap continuum), 12 runs (40 to 58 atoms): 492 to 1,613 s each on 32 vCPUs (AMD EPYC, Intel Xeon).", "relaxation with outer waters by B3LYP-D4 in C-PCM water, in PySCF, 12 runs (40 to 58 atoms): 320 to 1,515 s each on 16 vCPUs (AMD EPYC, Intel Xeon).", "def2-TZVPD single points in PySCF, in three functionals in SMD water, 4 runs (52 to 55 atoms): 645 to 994 s each on 16 vCPUs (AMD EPYC, Intel Xeon).", "def2-TZVPD single points in PySCF, in three functionals in SMD water, 5 runs (53 to 58 atoms): 592 to 745 s each on 32 vCPUs (AMD EPYC, Intel Xeon).", "vibrations with outer waters by B3LYP-D4 in C-PCM water, in PySCF, 9 runs (40 to 55 atoms): 1,091 to 2,414 s each on 32 vCPUs (AMD EPYC, Intel Xeon).", "def2-TZVPD single points in PySCF, in three functionals in SMD water, 3 runs (40 atoms): 1,095 to 1,129 s each on 8 vCPUs (Intel Xeon)."]}